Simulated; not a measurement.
{"conductor": "IrAl (CsCl type)", "grain_boundary": "asymmetric 52.2° boundary (3 -4 0)/(2 -11 10) (Σ75)", "guest": "Ir in place of Al", "series": ["Ir in place of Al at the asymmetric 52.2° boundary (3 -4 0)/(2 -11 10) (Σ75) of IrAl (CsCl type)", "1.49 guests per nm² at the asymmetric 52.2° boundary (3 -4 0)/(2 -11 10) (Σ75) of IrAl (CsCl type)"], "method_of_the_energies": "Plane-wave PAW DFT in our DFT code, at 0 K, without vibrations or spin–orbit coupling. The periodic cell has 330 atoms, and two boundaries about 17 Å apart, which an inversion makes alike. r²SCAN relaxed its atoms (to 0.015 eV/Å, on a coarser mesh, and without the program's test for saddles) and its third vector. The energies are single points on a mesh of 16 k-points in the whole zone, in a single layer along the normal, with a Gaussian smearing of 0.15 eV extrapolated to none, and with the search for lower electronic states on. Those in PBEsol and RPBE are on r²SCAN's structures, scaled evenly to each method's own bulk volume. The plane waves fade out smoothly around 570 eV in r²SCAN, 450 eV in PBEsol and 450 eV in RPBE. The segregation energy is the mean cost of moving a guest to the boundary from the perfect crystal, so a negative one favours the boundary. In the perfect crystal the guest is the same antisite, which needn't be the way in which the crystal takes up that excess. That cell is fixed, and has 144 sites and 70 k-points. Any of the host's formula units that are gained or lost count at the bulk's energy. The clean boundary has the same cutoffs and k-points.", "method_of_the_resistance": "Landauer transmission at zero bias between two semi-infinite perfect crystals, from plane-wave PAW DFT in our DFT code, in r²SCAN, PBEsol, LAK (the meta-GGA of Lebeda, Aschebrock and Kümmel) and PBEsol+SOC (with spin–orbit coupling), all on one structure. The junction's potential comes from a slab of 467 atoms, with about 15 Å or more of each crystal, k-points that span 38 Å or more, a Gaussian smearing of 0.1 eV and no search for lower electronic states. Each crystal's potential comes from a bulk run of its own. The plane waves fade out smoothly around 570 eV in r²SCAN, 330 eV in PBEsol, 570 eV in LAK and 330 eV in PBEsol+SOC. The conductance per area, G, is averaged over the electrons' energies at 300 K, with the atoms at rest, and is summed over 50 inequivalent k-points in r²SCAN, on a fixed mesh of 12×8. With G₁ and G₂ the perfect crystals' ballistic conductances, the specific resistance is 1/G − (1/G₁ + 1/G₂)/2, a formula that takes the arriving electrons' directions to be randomised. 1 fΩ m² is 10⁻¹⁵ Ω m². The junction is one boundary of the periodic cell, cut midway to the next on each side, and not relaxed again. The program's second, refined self-consistent run was left out.", "structure_found_by": "The clean boundary is the lowest that r²SCAN relaxed after a search on learned potentials. Each of its repeats was given 2 guests. 4 independent searches, and one more from their best, made 8,993 trials on the learned NEP89 and PET-MAD-XS, many with annealing, that varied the guests' places and the host's atoms. The learned PET-MAD ranked the best, and another learned potential annealed the lowest again. r²SCAN relaxed 18 candidates, and this is the lowest that ended soundly, as the relaxation's mesh ranked them. No larger repeat was tried, and the search kept the boundary to a layer about 10 Å thick. The host could rebuild, so the added resistance includes any change of the host's own form, and the segregation energy any gain that the clean boundary's search had missed. A guest here is one more Ir atom and one Al atom fewer, on no fixed site.", "tests": "For three lone O and C atoms at such boundaries in Ru and Cu, finer meshes at the boundary changed the segregation energy by at most 0.025 eV (2.5%). A finer sum over k-points, with 15 Å of each crystal in place of 11, changed the added resistance by at most 3% of itself. Thicker grains weren't tested with a guest. Without one, grains about 1.7 times as thick changed the resistance by 7% in MoSi2, by 4% in Cu and by under 2% in seven other conductors. On 15 ordered grain boundaries in 11 conductors, 25 Å of each crystal in the slab changed the resistance by at most 0.5%. As a second code, SIESTA with TBtrans repeated 21 of our smaller general boundaries and faults in PBEsol, on the same structures and by the same formula. Of those, 9 had guests, and all were drawn at random. Our DFT code's whole resistance differed from SIESTA's by a median 0.9%, and by at most 19%.", "lab_check": "We found no usable measurement of what a known amount of an impurity adds to a boundary's resistance. On elemental metals' clean boundaries this method missed its lab check, as in earlier studies, since real polycrystals resisted up to several times as much. These energies haven't been compared with measurements.", "geometry": {"chosen": "At random, from the boundaries with unlike planes on the two sides that fit a small periodic cell, are turned by over 15° and lie over 10° from a symmetric one, leaving out those near Σ3 to Σ11. It stands for a general boundary, but isn't a draw from a real film's.", "lower grain": {"plane": "(3 -4 0)", "along_x": "[0 0 -1]"}, "upper grain": {"plane": "(2 -11 10)", "along_x": "[-1 -2 -2]"}, "disorientation_deg": 52.2, "that_smallest_equivalent_rotation's_axis_from_the_boundary's_normal_deg": 90, "sigma": 75, "largest_strain_of_either_grain_in_the_plane_percent": 0.0, "r²SCAN_lattice_constants_A": [2.994, 2.994, 2.994]}, "doubts": ["The added resistance includes any change of the host's own form, which wasn't told apart from the guests' effect.", "Some of these results are doubtful; see the notes after them."], "guests_per_nm2": 1.49, "Ir_atoms_beyond_the_formula's_per_nm2": 3.0, "segregation_energy_eV": {"r²SCAN": -2.32, "PBEsol": -2.01, "RPBE": -1.95}, "resistance": {"r²SCAN": {"specific_resistance_fOhm_m2": 8.88, "conductance_per_fOhm_m2": 0.0825, "perfect_crystal's_ballistic_conductance_per_fOhm_m2": {"lower grain": 0.307, "upper grain": 0.31}, "percent_of_channels_reflected": {"lower grain": 73.2, "upper grain": 73.4}, "percent_that_must_reflect_for_want_of_a_channel_at_the_same_wavevector_of_this_cell": {"lower grain": 14.0, "upper grain": 15.0}, "change_in_the_resistance_on_every_other_k_point_percent": -0.4}, "PBEsol": {"specific_resistance_fOhm_m2": 7.92, "conductance_per_fOhm_m2": 0.091, "perfect_crystal's_ballistic_conductance_per_fOhm_m2": 0.326, "percent_of_channels_reflected": 72.0, "percent_that_must_reflect_for_want_of_a_channel_at_the_same_wavevector_of_this_cell": 13.0, "change_in_the_resistance_on_every_other_k_point_percent": -2.4}, "LAK": {"specific_resistance_fOhm_m2": 10.9, "conductance_per_fOhm_m2": 0.06918, "perfect_crystal's_ballistic_conductance_per_fOhm_m2": 0.281, "percent_of_channels_reflected": 75.4, "percent_that_must_reflect_for_want_of_a_channel_at_the_same_wavevector_of_this_cell": 16.0, "change_in_the_resistance_on_every_other_k_point_percent": 1.3}, "PBEsol+SOC": {"specific_resistance_fOhm_m2": 8.83, "conductance_per_fOhm_m2": 0.08268, "perfect_crystal's_ballistic_conductance_per_fOhm_m2": {"lower grain": 0.305, "upper grain": 0.308}, "percent_of_channels_reflected": {"lower grain": 72.9, "upper grain": 73.2}, "percent_that_must_reflect_for_want_of_a_channel_at_the_same_wavevector_of_this_cell": {"lower grain": 11.0, "upper grain": 12.0}, "change_in_the_resistance_on_every_other_k_point_percent": -4.0}}, "its_range_across_methods_as_percent_of_their_mean": 32.6, "resistivity_that_one_such_boundary_across_a_line_every_10_nm_would_add_uOhm_cm": {"r²SCAN": 88.8, "PBEsol": 79.2, "LAK": 109, "PBEsol+SOC": 88.3}, "the_clean_boundary": {"r²SCAN_energy_J_m2": 1.59, "specific_resistance_fOhm_m2": {"r²SCAN": 9.71, "PBEsol": 8.8, "LAK": 11.7, "PBEsol+SOC": 9.67}}, "added_resistance": {"fOhm_m2": {"r²SCAN": -0.83, "PBEsol": -0.88, "LAK": -0.84, "PBEsol+SOC": -0.84}, "as_percent_of_the_clean": {"r²SCAN": -8.6, "PBEsol": -10.0, "LAK": -7.2, "PBEsol+SOC": -8.7}, "agreement": "Every method has the resistance fall.", "fOhm_m2_on_every_other_k_point": {"r²SCAN": -0.48, "PBEsol": -0.97, "LAK": -0.11, "PBEsol+SOC": -0.78}}, "the_boundary": {"about": "In r²SCAN, against the perfect crystal with as many atoms, so that the excess volume and the changes in pairs include the change of composition. An atom is disturbed if its dozen or so nearest neighbours lie, as a root mean square, over 0.26 Å from their places on either side, where one of the wrong element counts as missing. A guest's neighbours reach to 1.25 times its shortest bond to another element, allowing for the atoms' sizes.", "the_guest_in_the_bulk": {"sort": "in an atom's place", "neighbours_A": [["Ir", 2.66], ["Ir", 2.66], ["Ir", 2.66], ["Ir", 2.66], ["Ir", 2.66], ["Ir", 2.66], ["Ir", 2.66], ["Ir", 2.66], ["Al", 2.93], ["Al", 2.94], ["Al", 2.94], ["Al", 2.95], ["Al", 2.96], ["Al", 2.96]], "Voronoi_volume_A3": 14.0, "Bader_charge_e": -0.47}, "host's_atoms_gained_by_each_repeat": 4, "with_the_guests": {"repeat's_area_A2": 134.4, "excess_volume_A3_per_A2": 0.44, "disturbed_atoms_per_nm2": 42.4, "thickness_of_their_layer_A": 7.8, "change_in_pairs_within_2.79_A_per_nm2": {"Al–Al": 3.7, "Al–Ir": -35.0, "Ir–Ir": 7.4}, "shortest_distances_A": {"Al–Al": {"here": 2.71, "in_the_bulk": 2.99}, "Al–Ir": {"here": 2.35, "in_the_bulk": 2.59}, "Ir–Ir": {"here": 2.53, "in_the_bulk": 2.99}}, "roomiest_hole's_distance_to_its_atoms_A": {"here": 2.23, "in_the_bulk": 1.67}}, "clean": {"repeat's_area_A2": 134.4, "excess_volume_A3_per_A2": 0.53, "disturbed_atoms_per_nm2": 37.9, "thickness_of_their_layer_A": 6.0, "change_in_pairs_within_2.79_A_per_nm2": {"Al–Al": 5.2, "Al–Ir": -31.2, "Ir–Ir": 5.2}, "shortest_distances_A": {"Al–Al": {"here": 2.58, "in_the_bulk": 2.99}, "Al–Ir": {"here": 2.35, "in_the_bulk": 2.59}, "Ir–Ir": {"here": 2.68, "in_the_bulk": 2.99}}, "roomiest_hole's_distance_to_its_atoms_A": {"here": 2.19, "in_the_bulk": 1.67}}}, "structure": {"repeat_in_the_plane_A": [[8.9808, 0.0, 0.0], [-2.9936, 14.968, 0.0]], "lower_crystal": {"fills_the_heights_below_A": -0.15, "vectors_A": [[-2.9936, 0.0, 0.0], [0.0, -14.968, 0.0], [0.0, -4.191, 0.5987]], "atoms_A": [["Ir", 7.484, 14.968, 0.0], ["Al", 5.987, 17.064, -0.299]]}, "atoms_between_A": [["Ir", 1.496, 0.002, -0.004], ["Ir", 4.49, 0.0, 0.0], ["Ir", 7.485, -0.002, 0.004], ["Al", 5.975, 12.864, 0.319], ["Al", -0.011, 12.867, 0.32], ["Al", 2.985, 12.864, 0.322], ["Ir", -1.513, 10.772, 0.599], ["Ir", 1.484, 10.773, 0.6], ["Ir", 4.475, 10.766, 0.614], ["Al", -0.008, 8.679, 0.898], ["Al", 2.982, 8.678, 0.905], ["Al", 5.976, 8.675, 0.906], ["Ir", 1.501, 6.585, 1.183], ["Ir", 7.487, 6.582, 1.19], ["Ir", 4.49, 6.583, 1.202], ["Al", 0.015, 4.491, 1.501], ["Al", 3.009, 4.493, 1.504], ["Al", 6.001, 4.492, 1.508], ["Ir", 1.517, 2.402, 1.756], ["Ir", 7.499, 2.39, 1.771], ["Ir", 4.512, 2.391, 1.775], ["Al", 3.008, 0.286, 2.074], ["Al", 0.006, 0.288, 2.08], ["Al", 6.001, 0.283, 2.084], ["Ir", -1.509, 13.164, 2.387], ["Ir", 1.494, 13.167, 2.393], ["Ir", 4.483, 13.16, 2.405], ["Al", -0.036, 11.071, 2.712], ["Al", 5.965, 11.068, 2.724], ["Al", 2.977, 11.073, 2.731], ["Ir", -1.52, 8.968, 2.969], ["Ir", 1.473, 8.974, 2.973], ["Ir", 4.464, 8.966, 2.996], ["Al", 0.003, 6.869, 3.294], ["Al", 2.965, 6.876, 3.316], ["Al", 5.994, 6.871, 3.321], ["Ir", 1.517, 4.787, 3.573], ["Ir", 7.505, 4.773, 3.576], ["Ir", 4.51, 4.791, 3.594], ["Al", 3.051, 2.693, 3.872], ["Al", 0.027, 2.692, 3.872], ["Al", 6.02, 2.693, 3.894], ["Ir", 1.53, 0.586, 4.097], ["Ir", 7.504, 0.575, 4.139], ["Ir", 4.526, 0.572, 4.145], ["Al", -0.021, 13.435, 4.533], ["Al", 5.972, 13.442, 4.568], ["Al", 2.992, 13.441, 4.589], ["Ir", 1.439, 11.359, 4.746], ["Ir", -1.548, 11.355, 4.768], ["Ir", 4.461, 11.365, 4.805], ["Al", -0.083, 9.248, 5.098], ["Al", 5.915, 9.279, 5.115], ["Al", 2.942, 9.284, 5.13], ["Ir", 7.484, 7.15, 5.325], ["Ir", 1.481, 7.176, 5.359], ["Ir", 4.446, 7.168, 5.374], ["Al", 0.047, 5.107, 5.779], ["Al", 6.044, 5.047, 5.781], ["Al", 3.044, 5.076, 5.783], ["Ir", 1.578, 2.972, 5.868], ["Ir", 7.555, 2.971, 5.925], ["Ir", 4.568, 2.983, 5.95], ["Al", 0.124, 0.832, 6.169], ["Al", 3.073, 0.831, 6.184], ["Al", 6.047, 0.853, 6.248], ["Ir", -1.494, 13.695, 6.557], ["Ir", 1.483, 13.706, 6.605], ["Ir", 4.496, 13.753, 6.654], ["Al", 2.876, 11.674, 6.91], ["Al", -0.096, 11.691, 7.002], ["Ir", 1.327, 9.621, 7.064], ["Ir", -1.621, 9.573, 7.087], ["Al", 5.929, 11.71, 7.115], ["Ir", 4.337, 9.62, 7.248], ["Al", 5.968, 7.353, 7.297], ["Al", 2.892, 7.413, 7.53], ["Ir", 7.589, 5.352, 7.805], ["Ir", 1.583, 5.301, 7.816], ["Ir", 4.556, 5.321, 7.898], ["Al", 0.214, 3.182, 7.964], ["Ir", 1.676, 1.1, 8.111], ["Al", 3.066, 3.201, 8.111], ["Ir", 7.706, 1.12, 8.12], ["Ir", 4.594, 1.172, 8.211], ["Al", 6.176, 3.227, 8.3], ["Al", 0.449, 7.162, 8.903], ["Al", 2.634, 14.035, 9.02], ["Al", -1.509, 12.988, 9.197], ["Al", -0.357, 9.922, 9.266], ["Ir", 7.088, 7.922, 9.28], ["Ir", 1.08, 12.048, 9.341], ["Al", 4.621, 8.428, 9.393], ["Ir", 2.178, 9.103, 9.404], ["Ir", 6.069, 10.62, 9.452], ["Al", 3.606, 11.257, 9.532], ["Ir", 4.954, 13.44, 9.713], ["Ir", 8.208, 3.41, 10.08], ["Ir", -0.03, 14.833, 10.101], ["Al", 0.344, 0.627, 10.135], ["Al", 3.393, 4.881, 10.244], ["Ir", 6.664, 1.197, 10.429], ["Ir", 1.904, 2.726, 10.463], ["Al", 4.298, 2.016, 10.477], ["Al", 7.511, 5.882, 10.613], ["Ir", 5.75, 4.031, 10.776], ["Ir", 1.002, 5.346, 10.863], ["Al", 2.538, 7.401, 11.111], ["Ir", 5.031, 6.737, 11.112], ["Ir", 0.089, 8.22, 11.29], ["Al", 6.516, 8.93, 11.413], ["Al", 1.497, 10.361, 11.461], ["Ir", 4.026, 9.621, 11.528], ["Ir", -0.978, 11.04, 11.574], ["Al", 5.487, 11.762, 11.623], ["Al", 0.493, 13.099, 11.766], ["Ir", 2.962, 12.4, 11.814], ["Ir", -2.049, 13.811, 11.983], ["Al", 4.406, 14.476, 12.052], ["Al", 2.394, 0.958, 12.277], ["Ir", 4.878, 0.203, 12.322], ["Ir", -0.143, 1.659, 12.416], ["Al", 6.364, 2.359, 12.572], ["Ir", 3.858, 3.067, 12.715], ["Al", 1.402, 3.726, 12.726], ["Ir", 7.918, 4.429, 12.851], ["Al", 5.446, 5.121, 12.986], ["Ir", 2.972, 5.821, 13.066], ["Al", 0.488, 6.497, 13.076], ["Ir", 7.006, 7.228, 13.252], ["Al", 4.493, 7.891, 13.313], ["Ir", 2.005, 8.632, 13.451], ["Al", -0.497, 9.339, 13.485], ["Ir", 5.982, 10.041, 13.642], ["Al", 3.462, 10.741, 13.706], ["Ir", 0.962, 11.427, 13.802], ["Al", -1.53, 12.126, 13.859], ["Ir", 4.948, 12.815, 14.004], ["Al", 2.438, 13.506, 14.094], ["Ir", -0.083, 14.19, 14.223], ["Al", -2.558, 14.913, 14.244], ["Ir", 6.925, 0.628, 14.444], ["Al", 4.413, 1.328, 14.494], ["Ir", 1.916, 2.026, 14.63], ["Al", 8.422, 2.735, 14.701], ["Ir", 5.93, 3.431, 14.858], ["Al", 3.435, 4.139, 14.945], ["Ir", 0.96, 4.833, 15.036], ["Al", 7.463, 5.526, 15.102], ["Ir", 4.972, 6.235, 15.244], ["Al", 2.474, 6.928, 15.301], ["Ir", -0.005, 7.627, 15.423], ["Al", 6.48, 8.323, 15.496], ["Ir", 3.982, 9.027, 15.624], ["Al", 1.471, 9.719, 15.702], ["Ir", -1.023, 10.421, 15.809], ["Al", 5.455, 11.122, 15.907], ["Ir", 2.946, 11.813, 16.007], ["Al", 0.446, 12.512, 16.1], ["Ir", -2.056, 13.205, 16.203], ["Al", 4.443, 13.899, 16.292], ["Ir", 1.938, 14.598, 16.41], ["Al", 2.443, 0.323, 16.491], ["Ir", -0.043, 1.026, 16.599], ["Al", 6.447, 1.722, 16.696], ["Ir", 3.948, 2.425, 16.808], ["Al", 1.462, 3.131, 16.907]], "upper_crystal": {"fills_the_heights_above_A": 16.957, "vectors_A": [[-8.9808, 0.0, 0.0], [2.9936, -14.968, 0.0], [3.9915, 1.397, 0.1996]], "atoms_A": [["Ir", 3.956, 2.432, 16.807], ["Al", 1.462, 3.131, 16.907]]}}, "notes_on_the_results": {"doubts": ["Fewer than two of the independent searches ended on a form that r²SCAN puts within 0.03 J/m² of this one, so a lower one may well exist.", "In r²SCAN, PBEsol, LAK and PBEsol+SOC: a crystal's potential in the slab strays from its bulk's by over 0.15 eV somewhere, so the slab may be too short."]}, "run_times": ["search for the boundary's low forms, on the learned potentials NEP89, PET-MAD-XS and PET-MAD, 5 runs: 7,637 to 7,669 s each on 32 vCPUs (AMD EPYC).", "anneals by molecular dynamics, and relaxations with a learned potential, and not DFT, 3 runs (322 to 330 atoms): 954 to 1,053 s each on one shared H100.", "r²SCAN relaxation of a form of the boundary, in our DFT code, 15 runs (322 to 334 atoms): 213 to 780 s each on 32 vCPUs (AMD EPYC, AMD EPYC 9755, Intel Xeon).", "r²SCAN relaxation of a form of the boundary, in our DFT code, 3 runs (318 to 330 atoms): 25 to 27 s each on one H100.", "r²SCAN relaxation of the guest in the perfect crystal, in our DFT code (144 atoms): 12 s on one H100.", "r²SCAN single point of the perfect supercell, in our DFT code, 2 runs (144 atoms): 11 to 62 s each on one H100.", "r²SCAN single point of the guest in the perfect crystal, in our DFT code (144 atoms): 74 s on one H100.", "PBEsol relaxation of the bulk, in our DFT code (2 atoms): 7 s on one H200.", "PBEsol single point of the guest in the perfect crystal, in our DFT code (144 atoms): 49 s on one H100.", "PBEsol single point of the perfect supercell, in our DFT code (144 atoms): 48 s on one H100.", "RPBE relaxation of the bulk, in our DFT code (2 atoms): 13 s on one H200.", "RPBE single point of the guest in the perfect crystal, in our DFT code (144 atoms): 49 s on one H100.", "RPBE single point of the perfect supercell, in our DFT code (144 atoms): 27 s on one H100.", "r²SCAN single point of the bicrystal with its guests, in our DFT code (330 atoms): 169 s on one H100.", "r²SCAN single points of the grains' perfect crystals, in our DFT code (2 atoms): 16 s on one H100.", "PBEsol single point of the bicrystal with its guests, in our DFT code (330 atoms): 73 s on one H100.", "PBEsol single points of the grains' perfect crystals, in our DFT code (2 atoms): 11 s on one H200.", "RPBE single point of the bicrystal with its guests, in our DFT code (330 atoms): 72 s on one H100.", "RPBE single points of the grains' perfect crystals, in our DFT code (2 atoms): 16 s on one H200.", "r²SCAN single point of the bicrystal, in our DFT code (322 atoms): 141 s on one H200.", "PBEsol single point of the bicrystal, in our DFT code (322 atoms): 58 s on one H200.", "RPBE single point of the bicrystal, in our DFT code (322 atoms): 66 s on one H200.", "r²SCAN transmission in our DFT code, 2 runs (463 to 467 atoms): 897 to 1,015 s each on one H100.", "PBEsol transmission in our DFT code, 2 runs (463 to 467 atoms): 256 to 298 s each on one H100.", "LAK transmission in our DFT code, 2 runs (463 to 467 atoms): 922 to 934 s each on one H100.", "PBEsol+SOC transmission in our DFT code, 2 runs (463 to 467 atoms): 3,414 to 3,461 s each on one H100."]}